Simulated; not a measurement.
{"material": "amorphous Si₅₉Al₄₁ oxynitride with 38% N", "family": "silicate glasses and oxynitrides", "design": {"base": "Si", "second": "Al", "second_percent": 41, "third": null, "third_percent": 0, "fourth": null, "fourth_percent": 0, "nitrogen": 38}, "nominal_atomic_percent": {"Al": 16.35, "N": 22.85, "O": 37.28, "Si": 23.52}, "method": "The learned potential PET-MAD-S 1.6 cooled 6 melts of about 100 atoms (starting temperature 4100 to 4200 K) at 89 to 93 K/ps, with its pressure corrected to DFT's, to 45% of their starting temperature, and then to 300 K in a few ps. r²SCAN+rVV10 then relaxed each glass's atoms and volume at 0 K. Springs kept the hot anions from pairing. So fast a quench leaves more disorder than a real glass has, and the composition may really crystallise or unmix. VASP then calculated the cells in r²SCAN+rVV10 at one k-point, without spin. A cell counts as relaxed if no force is over 0.15 eV/Å. A learned potential proposes how the ions follow a strain or a field, and directions in which it slides are pinned. That can leave one cell's modulus a fifth too high. The moduli are Voigt's averages, an upper bound. Neighbours are counted within 1.32 times the cation's usual distance to its three nearest anions, and their means are over the cations. The mean bond length averages each kind of bond's median. The formation energy is from the elements' crystals and molecules, whose runs had their own cutoff and k-meshes, with no correction. The electrons' responses are plain r²SCAN's. The spectrum is of independent electrons on a finer mesh, with the empty bands raised by HSE06's shift. Tauc's line is fitted where α is 30,000 to 200,000 per cm, and no gap is given where it ends well below the cells' lowest transitions. The index is at 633 nm, from ε∞ in a finite field, with that spectrum's dispersion.", "check_against_measurements": {"summary": "Against measurements on dense films and bulk glasses of oxides and oxynitrides, this method's mean error, and its root-mean-square error in a change, were: density 1% low and 5% (45 cases); Young's modulus 18% low and 21% (29 cases); index 1% high and 3% (34 cases); dielectric constant κ 3% low and 37% (76 cases); Tauc gap 13% low and 23% (31 cases, and 1 with no value). Over amorphous materials of all sorts, they were 1% high and 2% for 50 bond lengths, and 1% high and 13% for 53 coordination numbers. No formation energy or thermal conductivity was compared.", "properties": {"density": {"bar": "met", "least_change_taken_as_resolved": "12%"}, "Young's modulus": {"bar": "missed, with an error in a change of 21% (23% among films), against a bar of 11% and 64% for predicting no change", "least_change_taken_as_resolved": "26%"}, "refractive index": {"bar": "missed, with an error in a change of 4.1% among films, against a bar of 3.5% and 19% for predicting no change", "least_change_taken_as_resolved": "7%"}, "dielectric constant κ": {"bar": "missed, with an error in a change of 37% (45% among films), against a bar of 15% and 90% for predicting no change", "least_change_taken_as_resolved": "45%"}, "Tauc gap": {"bar": "missed, with an error in a change of 23%, against a bar of 9% and 39% for predicting no change", "least_change_taken_as_resolved": "26%"}, "mean bond length": {"bar": "missed, with an error in a change of 2.7% among films, against a bar of 2% and 22% for predicting no change", "least_change_taken_as_resolved": "4%"}, "mean coordination number": {"bar": "missed, with an error in a change of 13% (15% among films), against a bar of 10% and 69% for predicting no change", "least_change_taken_as_resolved": "17%"}}}, "density_g_per_cm3": {"mean": 2.938, "standard_error": 0.033, "cells": 6}, "youngs_modulus_gpa": {"mean": 164.15, "standard_error": 7.858, "cells": 6}, "refractive_index": {"mean": 1.776, "standard_error": 0.009, "cells": 4}, "static_dielectric_constant": {"mean": 7.888, "standard_error": 0.289, "cells": 4}, "tauc_gap_ev": {"mean": 5.335, "standard_error": 0.185, "cells": 4}, "mean_coordination": {"mean": 4.185, "standard_error": 0.024, "cells": 6}, "mean_bond_length_angstrom": {"mean": 1.756, "standard_error": 0.002, "cells": 6}, "formation_energy_ev_per_atom": {"mean": -2.265, "standard_error": 0.017, "cells": 6}, "reuss_lower_bound_on_youngs_modulus_gpa": 157.01, "neighbours": {"Al": {"N": {"number": 1.551, "median_distance_angstrom": 1.883}, "O": {"number": 2.878, "median_distance_angstrom": 1.833}}, "N": {"Al": {"number": 1.118, "median_distance_angstrom": 1.883}, "Si": {"number": 2.081, "median_distance_angstrom": 1.721}}, "O": {"Al": {"number": 1.265, "median_distance_angstrom": 1.833}, "Si": {"number": 1.251, "median_distance_angstrom": 1.645}}, "Si": {"N": {"number": 2.021, "median_distance_angstrom": 1.721}, "O": {"number": 1.993, "median_distance_angstrom": 1.645}}}, "spectrum": {"note": "Near and below the gap it includes the defect states that so fast a quench leaves.", "photon_energy_ev": [4.3, 4.8, 5.3, 5.8, 6.3, 6.8, 7.3, 7.8, 8.3], "epsilon_2": [0.005, 0.012, 0.051, 0.119, 0.264, 0.518, 0.884, 1.276, 1.733]}, "notes_on_the_results": {"remarks": ["HSE06's highest filled and lowest empty levels at Γ, which may be a defect's, lie 5.05, 3.83, 4.01, 4.53 eV apart in the cells. It puts the six levels on each side of the gap 0.96 eV further apart, on average, than r²SCAN does.", "Tauc's line is fitted to the cells' mean r²SCAN spectrum of independent electrons, raised by that much, where α is 30,000 to 200,000 cm⁻¹. α first reaches 10,000 cm⁻¹ at 5.50 eV and 100,000 cm⁻¹ at 6.95 eV.", "The cells' own indices are 1.799, 1.780, 1.760, 1.766, and those cells' mean density is 2.937 g/cm³."]}, "run_times": ["melt and quench on the learned potential PET-MAD-S 1.6 (with VASP's single points, to correct its pressure), 6 runs (98 to 103 atoms): 3,470 to 6,660 s each on 4 vCPUs (AMD EPYC, Intel Xeon).", "r²SCAN+rVV10 relaxation in VASP, 6 runs (98 to 103 atoms): 245 to 435 s each on 16 vCPUs (AMD EPYC, Intel Xeon).", "r²SCAN response to a field in VASP, 4 runs (98 to 103 atoms): 408 to 791 s each on 16 vCPUs (AMD EPYC, Intel Xeon).", "r²SCAN+rVV10 force constants in VASP, 4 runs (98 to 103 atoms): 417 to 1,457 s each on 16 vCPUs (AMD EPYC).", "r²SCAN+rVV10 elastic constants in VASP, 6 runs (98 to 103 atoms): 491 to 799 s each on 16 vCPUs (AMD EPYC, Intel Xeon).", "HSE06 levels in VASP, 4 runs (98 to 103 atoms): 89 to 153 s each on 16 vCPUs (AMD EPYC, Intel Xeon).", "r²SCAN optical spectrum in VASP, 4 runs (98 to 103 atoms): 391 to 631 s each on 16 vCPUs (AMD EPYC, Intel Xeon)."]}